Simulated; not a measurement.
{"formula": "Rb2NbS3", "space_group": "P-1", "property": "Bader charges", "method": {"name": "r²SCAN+rVV10, with Bader's analysis of the density", "program": "our DFT code", "known_error": "In our tests on over 100 crystals, our DFT code's and VASP's mean charges of an element differed by 0.01 e in the median, and by about 0.3 e at most, in perchlorates, where our DFT code's match a calculation with all the electrons."}, "notes": ["Sites are numbered by element in the order of the structure's list, and are given only where an element's atoms differ by 0.05 e or more.", "A Bader charge is not an oxidation state: in a salt it's usually smaller, and in an alloy it also counts how the atoms share the space.", "Our own script averages the atoms' charges, and gives any maximum of the density on a bond between two like atoms of a non-metal or metalloid to those atoms.", "The remaining notes are on the crystal's structure and ground state.", "The gap in r²SCAN+rVV10 is typically 20 to 30% too narrow, by our tests."], "structure": {"cell": {"a": 7.019, "b": 7.513, "c": 8.509, "alpha": 74.02, "beta": 68.73, "gamma": 65.91}, "sites": [["Rb", "2i", 0.083, 0.1946, 0.1464], ["Rb", "2i", 0.3393, 0.5659, 0.3075], ["Nb", "2i", 0.3748, 0.053, 0.6714], ["S", "2i", 0.16, 0.3676, 0.7219], ["S", "2i", 0.2708, 0.944, 0.4881], ["S", "2i", 0.3921, 0.823, 0.9093]], "relaxed_in": "r²SCAN+rVV10", "starting_structure": "a calculated one from the Open Quantum Materials Database"}, "values": {"mean_charges_e": {"Rb": 0.83, "Nb": 1.69, "S": -1.12}, "charges_of_unlike_sites_e": {"S1": -1.14, "S2": -1.09, "S3": -1.12}, "mean_basin_volumes_Å3": {"Rb": 29.1, "Nb": 15.7, "S": 38.0}}, "ground_state": {"method": "r²SCAN+rVV10", "program": "our DFT code", "energy_above_hull_meV_per_atom": 31, "magnetic_order": "none"}, "run_times": {"this_property": ["Our DFT code, r²SCAN+rVV10 single point with Bader charges (12 atoms, 120 k-points): 22 s on 16 vCPUs (Intel Xeon)."]}}